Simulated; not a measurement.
{"formula": "K2PbHgO4", "space_group": "P2/m", "property": "electric field gradients and quadrupole couplings", "method": {"name": "r²SCAN", "program": "dft", "known_error": "These runs use's own PAW data, which differ from the ground state's."}, "notes": ["The gradients are for atoms at rest. Vzz is the tensor's principal value of largest size. A coupling is the size of eQVzz/h, for the isotope's tabulated quadrupole moment Q (Stone, IAEA, INDC(NDS)-0833, 2021). A site's number counts its element's sites in the structure's order.", "Spin–orbit coupling is left out, which can move the gradients at and beside Pb and Hg. In our tests it moved some heavy elements' by next to nothing, and Bi's in Bi₂Se₃ by over half.", "We haven't compared a gradient at Pb and Hg with measurement, so the known error doesn't cover it."], "caution": "Some of these results are doubtful; see the notes after them.", "structure": {"cell": {"a": 6.113, "b": 3.423, "c": 6.447, "beta": 109.51}, "sites": [["K", "1a", 0, 0, 0], ["K", "1e", 0.5, 0.5, 0], ["Pb", "1f", 0, 0.5, 0.5], ["Hg", "1g", 0.5, 0, 0.5], ["O", "2m", 0.2089, 0, 0.7026], ["O", "2n", 0.2398, 0.5, 0.3144]], "relaxed_in": "r²SCAN", "starting_structure": "a calculated one from the Alexandria database"}, "values": {"sites": {"K1": {"Vzz_1e21_V_per_m2": -4.82, "asymmetry": 0.08, "isotope": "39K", "quadrupole_coupling_size_MHz": 7.03, "highest_NQR_line_MHz": 3.52}, "K2": {"Vzz_1e21_V_per_m2": -3.07, "asymmetry": 0.45, "isotope": "39K", "quadrupole_coupling_size_MHz": 4.48, "highest_NQR_line_MHz": 2.32}, "Pb": {"Vzz_1e21_V_per_m2": 18.8, "asymmetry": 0.98}, "Hg": {"Vzz_1e21_V_per_m2": 26.8, "asymmetry": 0.06, "Vzz_axis": "at 78° to its shortest bond (to O)", "isotope": "201Hg", "quadrupole_coupling_size_MHz": 251, "highest_NQR_line_MHz": 125}, "O1": {"Vzz_1e21_V_per_m2": -5.89, "asymmetry": 0.96, "isotope": "17O", "quadrupole_coupling_size_MHz": 3.65, "highest_NQR_line_MHz": 0.971}, "O2": {"Vzz_1e21_V_per_m2": 7.1, "asymmetry": 0.22, "isotope": "17O", "quadrupole_coupling_size_MHz": 4.39, "highest_NQR_line_MHz": 1.31}}}, "ground_state": {"method": "r²SCAN", "program": "dft", "energy_above_hull_meV_per_atom": 22, "magnetic_order": "none"}, "notes_on_the_results": {"notes": ["Where the asymmetry is near 1, Vzz's sign and axis say little.", "The remaining notes are on the crystal's structure and ground state.", "At its size, the gap in r²SCAN is typically 20 to 40% too narrow, by our tests, and can be under half the real one."]}, "run_times": {"this_property": ["r²SCAN single point with electric field gradients (8 atoms, 300 k-points): 30 s on 4 vCPUs (Intel Xeon)."]}}